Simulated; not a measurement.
{"formula": "Fe2Pd8Ge", "space_group": "C2/m", "property": "Bader charges", "method": {"name": "r²SCAN, with Bader's analysis of the density", "program": "our DFT code", "known_error": "In our tests on over 100 crystals, our DFT code's and VASP's mean charges of an element differed by 0.01 e in the median, and by about 0.3 e at most, in perchlorates, where our DFT code's match a calculation with all the electrons."}, "notes": ["Sites are numbered by element in the order of the structure's list, and are given only where an element's atoms differ by 0.05 e or more.", "A Bader charge is not an oxidation state: in a salt it's usually smaller, and in an alloy it also counts how the atoms share the space.", "Our own script averages the atoms' charges, and gives any maximum of the density on a bond between two like atoms of a non-metal or metalloid to those atoms.", "Electrons between the atoms, as in an electride, count as an atom's unless the density has a maximum there.", "The remaining notes are on the crystal's structure and ground state.", "r²SCAN puts the magnetic metals Cr, Fe and Co too low in energy beside many of their compounds, so one that has been made can seem unstable, most of all where that element is among its competing phases.", "r²SCAN can give a metal moments that are too large, or that the real one lacks, and can choose the wrong order."], "structure": {"cell": {"a": 13.766, "b": 4.017, "c": 5.966, "beta": 103.72}, "sites": [["Fe", "4i", 0.2819, 0, 0.346], ["Pd", "4i", 0.0973, 0, 0.4622], ["Pd", "4i", 0.175, 0, 0.9273], ["Pd", "4i", 0.3424, 0, 0.7778], ["Pd", "4i", 0.4608, 0, 0.248], ["Ge", "2a", 0, 0, 0]], "relaxed_in": "r²SCAN", "starting_structure": "a calculated one from the Alexandria database"}, "values": {"mean_charges_e": {"Fe": 0.82, "Pd": -0.26, "Ge": 0.46}, "charges_of_unlike_sites_e": {"Pd1": -0.26, "Pd2": -0.28, "Pd3": -0.3, "Pd4": -0.2}, "mean_basin_volumes_Å3": {"Fe": 10.6, "Pd": 15.7, "Ge": 13.4}}, "ground_state": {"method": "r²SCAN", "program": "our DFT code", "energy_above_hull_meV_per_atom": 44, "magnetic_order": "ferromagnetic"}, "run_times": {"this_property": ["Our DFT code, r²SCAN single point with Bader charges (11 atoms, 640 k-points, spin-polarised): 2.0 min on 16 vCPUs (Intel Xeon)."]}}